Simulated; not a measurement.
{"formula": "HgThV2O8", "space_group": "I-4m2", "property": "relaxed structure and formation energy", "method": {"name": "r²SCAN", "program": "our DFT code", "known_error": "On oxides and halides in our tests, it missed measured formation enthalpies by 0.07 eV per atom and volumes by 1% on average. Its competing phases and elements may have used any of our builds. Put on one zero, their energies agreed within 0.13 meV per atom in nine of ten, but about one magnetic run in fifty ended in another state."}, "notes": ["A learned potential took the relaxation's first steps, and DFT finished it. No distortion of lower symmetry was looked for, except any that an order of spins or orbitals brings, so the crystal may be unstable against one.", "The values with spin–orbit coupling rest on a further run, with no atom moved. All the others leave it out. In our tests on ThN and ThTe, the coupling raised the formation energy by 0.01 eV per atom in our DFT code, but by 0.06 and 0.03 in VASP.", "The hull is built from a list of measured and predicted phases of these elements, in the same method. Most of those were relaxed by a learned potential and then loosely by DFT, which in a few left the potential's cell as it was.", "In our tests the cohesive energies of 22 transition metals missed by 0.4 eV per atom on average, and a compound carries its elements' errors in proportion.", "In our tests the cohesive energies of Th to Cm missed by up to 1 eV per atom.", "A label such as V1 counts that element's sites, in the structure's order.", "Our list of phases has no other structure of this formula, so none was compared.", "Thorium has no stable isotope, so this crystal is radioactive.", "In our tests on thirteen oxides of pentavalent V, the gap in r²SCAN was from 13% narrower than the measured one to 30% wider, and more often wider."], "values": {"formation_energy_eV_per_atom": -2.611, "energy_above_hull_meV_per_atom": 0, "cohesive_energy_eV_per_atom": 5.82, "band_gap_eV": 3.0, "gap_is_direct": true, "least_direct_gap_eV": 3.0, "density_g_per_cm3": 6.44, "volume_Å3_per_atom": 14.23, "magnetic_order": "none", "formation_energy_with_spin_orbit_eV_per_atom": -2.607, "band_gap_with_spin_orbit_eV": 2.97, "least_direct_gap_with_spin_orbit_eV": 2.98, "dimensions_of_bonding": 3, "is_polar": false, "nearest_neighbours_Å": {"V–O": 1.71, "Th–O": 2.33, "Hg–O": 2.37}, "neighbours": {"Hg": "8 O (4 at 2.37 and 4 at 2.62 Å)", "Th": "8 O (4 at 2.33 and 4 at 2.51 Å) [distorted ThO₈ triangular dodecahedron]", "V1": "4 O at 1.71 Å [VO₄ tetrahedron]", "V2": "4 O at 1.72 Å [VO₄ tetrahedron, angles 99 to 115°]", "O1": "1 V at 1.71 Å, 1 Th at 2.33 Å and 1 Hg at 2.62 Å", "O2": "1 V at 1.72 Å, 1 Hg at 2.37 Å and 1 Th at 2.51 Å"}, "shortest_distances_of_other_pairs_Å": {"Hg–V": 3.26, "Th–V": 3.26, "Hg–Th": 3.97, "V–V": 3.97}, "lowest_mixture_of_other_formulas": [{"formula": "ThV2O7", "space_group": "Pnma", "share_of_atoms": 0.833, "formation_energy_eV_per_atom": -3.035, "structure_is_from": "the Materials Project"}, {"formula": "HgO", "space_group": "Pnma", "share_of_atoms": 0.167, "formation_energy_eV_per_atom": -0.403, "structure_is_from": "the Materials Project"}], "energy_above_that_mixture_meV_per_atom": -15}, "structure": {"cell": {"a": 7.234, "c": 6.524}, "sites": [["Hg", "2a", 0, 0, 0], ["Th", "2c", 0, 0.5, 0.25], ["V", "2b", 0, 0, 0.5], ["V", "2d", 0, 0.5, 0.75], ["O", "8i", 0.1883, 0, 0.6576], ["O", "8i", 0.3203, 0, 0.0783]], "relaxed_in": "r²SCAN", "before_relaxation": {"source": "a calculated one, made by putting other elements into a structure from the Materials Project or the Crystallography Open Database and relaxing it with the learned potential PET-OMat", "space_group": "I-4m2", "cell": {"a": 7.325, "c": 6.607}, "sites": [["Hg", "2a", 0, 0, 0], ["Th", "2c", 0, 0.5, 0.25], ["V", "2b", 0, 0, 0.5], ["V", "2d", 0, 0.5, 0.75], ["O", "8i", 0.1909, 0, 0.6574], ["O", "8i", 0.3204, 0, 0.0754]]}}, "notes_on_the_results": {"notes": ["Through its 8 O, Hg shares edges with 4 Th and 2 V, and corners with 4 V. Through its 8 O, Th shares edges with 4 Hg and 2 V, and corners with 4 V. Through its 4 O, V1 shares edges with 2 Hg, and corners with 4 Th. Through its 4 O, V2 shares edges with 2 Th, and corners with 4 Hg.", "The formation energy is relative to solid Hg, fcc Th, bcc V and O₂ molecules.", "No moments survive from a start with parallel spins.", "The band gap is direct, at Γ."]}, "run_times": {"relaxation_and_ground_state": ["Our DFT code, r²SCAN single point, 3 runs (12 atoms): from 9 s (4×4×4 k-mesh, spin-polarised) to 10 s (32 k-points) on 4 vCPUs, summing to 28 s.", "Our DFT code, r²SCAN relaxation (12 atoms, 4×4×4 k-mesh, 6 steps): 21 s on 4 vCPUs (AMD EPYC 7R43).", "Our DFT code, r²SCAN single point with band energies, 2 runs (12 atoms, 4×4×4 k-mesh): 10 s (bands at 3 k-points) and 22 s (bands at 60 k-points) on 4 vCPUs (Intel Xeon).", "Our DFT code, r²SCAN+SOC single point with band energies (12 atoms, 32 k-points, bands at 8 k-points): 27 s on 4 vCPUs (Intel Xeon).", "Together these used 7.2 vCPU-minutes."]}}